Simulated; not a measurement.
{"material": "amorphous SiO₂/largely crystalline HfO₂ with an oxide layer of 75% Nb and 25% Be", "family": "dipole layers between amorphous silica and largely crystalline hafnia", "design": {"dopant": "Nb", "codopant": "Be", "share": 25}, "added_cations_1e14_per_cm2": {"Be": 1.81, "Nb": 5.44}, "method": "Learned potentials made this structure. NEP89 quenched the two films, and PET-MAD relaxed them, and then, with every mass set to 25 u, melted the middle of the stack at 5000 K, held it at 3200 K for 4.5 ps, cooled it to 1400 K in 9 ps and then to 100 K, and relaxed it. r²SCAN at 500 eV (PAW, Γ point, dipole correction) then relaxed it for up to 12 steps, towards 0.12 eV/Å. Atoms tagged 0 stayed where the potentials put them, and those tagged 2 moved as one body. The undoped stacks' and crystalline oxides' values were calculated beforehand in the DFT code, with the same PAW files. A threshold shift is the vacuum step of a blank, which is the same stack with a layer of HfO₂, less this stack's.", "check_against_measurements": "This method missed its check: for six elements, differences between mean shifts were 0.32 V off, where 0.25 was allowed and predicting no change gives 0.44. That supports a large change's direction, and not its size. The other quantities are unchecked. No measured shift was compared for Be. No measured shift was compared for Nb.", "limits": "There is no silicon channel, gate metal or fixed charge, and the layer was put at the interface by hand. The potentials have no explicit long-range electrostatics. PET-MAD's energies favour large dipoles more than r²SCAN's do, so it probably exaggerates differences between layers. The slab's free faces can set its gap. The melt's height is fixed by an assumed volume for each oxide, which the added thickness mostly repeats.", "note": "This is one small glass. Its step scatters from glass to glass by 0.6 to 1.2 V, depending on the layer, so only the mean of many is a prediction. A state's shares are as the DFT code divides it among the atoms, and another division would give other shares.", "zero_of_the_shifts": "The blank only adds HfO₂ to HfO₂, which should shift nothing, yet its vacuum step lies 0.26 ± 0.05 V from that of the stack with no layer, for an unknown cause. So the zero of these shifts is unsure by about that much, and those from the blank were mostly more negative than the measured ones. This layer's mean shift is negative from the blank and positive from the stack with no layer, so the calculation doesn't show which way it moves a threshold.", "threshold_shift_of_all_cells_V": {"mean": -0.161, "standard_error": 0.064, "cells": 128, "mean_from_the_stack_with_no_layer": 0.104}, "r2SCAN": {"vacuum_step_hafnia_less_silica_eV": -1.621, "slab_gap_eV": 3.035, "highest_filled_state_shares": {"O": 0.95, "Si": 0.02, "Hf": 0.01, "Nb": 0.01, "Be": 0.0}, "lowest_empty_state_shares": {"O": 0.34, "Si": 0.01, "Hf": 0.03, "Nb": 0.62, "Be": 0.0}, "threshold_shift_V": 0.27, "largest_force_left_eV_per_angstrom": 0.068, "dopants": {"Be": {"effective_coordination_number": 2.81, "oxygen_bond_angstrom": 1.547, "share_of_its_oxygens_on_Si": 0.5, "share_of_its_oxygens_on_Hf": 0.5}, "Nb": {"effective_coordination_number": 5.03, "oxygen_bond_angstrom": 1.949, "share_of_its_oxygens_on_Si": 0.27, "share_of_its_oxygens_on_Hf": 0.7}}, "Si_O_Si_bridges": 42, "oxygens_on_one_Si": 12, "O_O_bonds": 0}, "structure_from_the_learned_potentials": {"cell_angstrom": [10.5, 10.5, 29.0], "elements": "O O O O Si O O Si O Si O Si O O O O O Si Si O O Si Si Si O Si O O O Si O O O Si Si O O O Si O Si O O Si O Si O O Si O O O O O Si O O O O O O Si O Si Si O O O Si O O Si O O Hf O O O O O Hf O Hf Hf O O O Hf Hf O Hf Hf O O Hf Hf O O O O O O O O O Hf O O Hf Hf O O O O O O O Hf O O O Hf Hf Hf O Hf Hf O O O Hf O O O Hf O O O Hf O Hf O Hf O O O O O Nb Be O O O O O Nb O Be Nb Nb O O O Nb O Nb O O O", "tags": "1110101011001110101010100111111101010000011100000000000110011100111100011122121222121121222221111111221212212122121121211121112222122112211121221111111111111111111111111", "positions_angstrom": [[1.301, 4.149, 13.537], [7.762, 8.38, 9.646], [2.187, 0.098, 14.242], [5.884, 2.443, 5.604], [0.182, 0.08, 10.612], [0.564, 1.267, 5.519], [9.748, 2.619, 12.524], [8.22, 1.629, 8.404], [8.775, 5.97, 9.32], [4.011, 5.555, 10.667], [4.979, 0.571, 7.369], [3.121, 4.092, 7.787], [6.993, 8.816, 11.947], [1.831, 8.31, 13.007], [2.806, 6.244, 14.29], [8.508, 2.124, 5.364], [9.149, 10.154, 11.087], [9.2, 8.319, 5.981], [1.356, 8.112, 9.114], [8.0, 7.351, 5.375], [5.64, 1.025, 9.873], [5.835, 0.018, 8.622], [8.379, 8.702, 11.104], [1.862, 1.843, 8.881], [3.276, 1.653, 5.735], [4.317, 7.865, 9.125], [8.562, 2.324, 9.925], [3.364, 4.818, 9.312], [2.864, 6.245, 11.654], [2.986, 7.195, 12.963], [9.823, 4.651, 11.074], [0.723, 6.729, 9.748], [7.012, 6.582, 7.652], [9.867, 6.163, 10.49], [3.934, 6.487, 6.274], [2.868, 8.328, 9.664], [9.583, 1.3, 7.601], [5.411, 6.386, 5.579], [4.66, 1.943, 6.554], [0.157, 7.94, 5.332], [6.974, 6.236, 6.051], [0.492, 9.351, 9.625], [3.115, 1.634, 9.914], [10.451, 3.364, 13.855], [1.915, 0.639, 7.79], [9.534, 1.0, 5.997], [1.792, 3.168, 7.919], [2.84, 7.321, 5.414], [8.152, 7.243, 8.612], [7.395, 0.229, 8.216], [2.162, 9.77, 5.529], [4.149, 7.168, 7.715], [7.429, 4.682, 5.733], [3.195, 5.057, 6.499], [1.643, 8.293, 5.912], [7.416, 3.646, 11.927], [4.929, 6.791, 10.137], [9.048, 9.944, 5.73], [7.467, 2.858, 7.646], [9.336, 7.404, 11.466], [4.978, 4.854, 11.733], [8.884, 3.276, 11.28], [4.41, 3.12, 7.643], [1.981, 0.748, 6.144], [4.389, 1.276, 10.874], [0.575, 1.476, 9.846], [5.344, 9.07, 8.984], [4.608, 2.434, 11.912], [7.337, 3.072, 6.038], [9.196, 7.953, 7.584], [1.437, 8.235, 7.508], [1.116, 9.742, 13.31], [5.809, 7.932, 17.91], [0.332, 8.656, 19.804], [2.124, 0.334, 23.24], [0.372, 6.733, 23.664], [3.724, 5.389, 16.634], [2.128, 9.581, 21.656], [7.151, 0.343, 19.781], [5.625, 9.588, 21.652], [9.123, 0.336, 23.238], [5.625, 7.062, 21.853], [8.882, 9.601, 19.571], [5.624, 0.338, 23.237], [2.088, 0.89, 19.449], [7.304, 8.345, 19.972], [5.624, 1.812, 21.847], [6.618, 0.753, 15.458], [7.375, 8.175, 22.136], [7.375, 4.293, 23.609], [5.624, 5.588, 23.241], [0.376, 2.921, 22.138], [3.876, 4.292, 23.613], [9.167, 5.543, 17.809], [8.051, 4.526, 16.061], [7.387, 1.764, 18.322], [6.231, 1.969, 13.879], [6.23, 4.934, 17.513], [2.092, 7.811, 18.03], [4.908, 10.262, 14.731], [0.374, 4.291, 23.609], [9.125, 7.056, 21.843], [9.282, 0.636, 18.384], [7.378, 6.735, 23.663], [5.325, 2.637, 18.393], [7.375, 2.925, 22.135], [2.124, 7.054, 21.85], [3.972, 8.583, 20.06], [3.873, 8.173, 22.14], [9.232, 4.309, 19.46], [7.375, 9.543, 23.611], [0.373, 9.54, 23.607], [3.663, 2.954, 20.074], [2.124, 1.804, 21.848], [6.895, 2.638, 16.364], [7.513, 3.121, 19.898], [3.872, 6.734, 23.668], [5.603, 4.456, 19.468], [9.126, 1.807, 21.849], [0.532, 5.733, 19.525], [0.347, 3.241, 20.021], [2.15, 4.45, 19.599], [3.874, 2.924, 22.138], [4.975, 3.788, 16.068], [6.419, 0.159, 17.409], [2.307, 9.412, 19.413], [2.124, 5.584, 23.242], [5.624, 4.34, 21.654], [3.874, 1.484, 23.664], [3.876, 9.542, 23.613], [10.246, 1.445, 16.686], [7.373, 1.485, 23.662], [9.122, 9.584, 21.653], [3.888, 10.32, 18.149], [5.669, 9.483, 19.198], [9.125, 4.334, 21.652], [0.374, 1.482, 23.667], [3.885, 5.432, 19.445], [0.136, 7.077, 18.138], [2.248, 3.22, 17.929], [9.124, 5.587, 23.236], [1.526, 0.384, 16.836], [0.375, 8.17, 22.135], [2.127, 4.333, 21.657], [0.287, 2.269, 15.024], [7.616, 6.541, 16.165], [3.248, 8.615, 15.845], [7.298, 9.826, 14.162], [5.798, 3.562, 12.96], [2.662, 4.577, 13.972], [0.883, 6.407, 16.352], [10.186, 9.584, 13.974], [4.496, 10.389, 11.825], [9.297, 4.278, 14.608], [4.475, 7.92, 13.118], [5.573, 9.44, 13.045], [6.379, 4.501, 14.73], [8.848, 10.054, 14.463], [3.386, 1.833, 18.459], [2.672, 6.851, 16.286], [7.316, 5.679, 19.595], [3.977, 1.775, 16.34], [9.077, 3.041, 17.604], [7.305, 6.84, 17.964], [4.009, 3.853, 14.297], [3.131, 0.03, 15.827], [1.101, 0.071, 11.929], [8.916, 8.171, 18.036], [8.746, 0.569, 15.69]]}, "structure_after_r2SCAN": {"cell_angstrom": [10.5, 10.5, 29.0], "elements": "O O O O Si O O Si O Si O Si O O O O O Si Si O O Si Si Si O Si O O O Si O O O Si Si O O O Si O Si O O Si O Si O O Si O O O O O Si O O O O O O Si O Si Si O O O Si O O Si O O Hf O O O O O Hf O Hf Hf O O O Hf Hf O Hf Hf O O Hf Hf O O O O O O O O O Hf O O Hf Hf O O O O O O O Hf O O O Hf Hf Hf O Hf Hf O O O Hf O O O Hf O O O Hf O Hf O Hf O O O O O Nb Be O O O O O Nb O Be Nb Nb O O O Nb O Nb O O O", "tags": "1110101011001110101010100111111101010000011100000000000110011100111100011122121222121121222221111111221212212122121121211121112222122112211121221111111111111111111111111", "positions_angstrom": [[1.334, 3.952, 13.422], [7.779, 8.403, 9.612], [2.152, -0.162, 14.183], [5.884, 2.443, 5.604], [0.17, 0.062, 10.592], [0.564, 1.267, 5.519], [9.78, 2.494, 12.413], [8.22, 1.629, 8.404], [8.768, 5.965, 9.319], [4.066, 5.492, 10.607], [4.979, 0.571, 7.369], [3.121, 4.092, 7.787], [6.955, 8.762, 11.842], [1.78, 8.116, 12.876], [2.797, 6.049, 14.166], [8.508, 2.124, 5.364], [9.136, 10.15, 11.084], [9.2, 8.319, 5.981], [1.347, 8.103, 9.11], [8.0, 7.351, 5.375], [5.643, 1.003, 9.892], [5.835, 0.018, 8.622], [8.388, 8.692, 11.072], [1.862, 1.843, 8.881], [3.276, 1.653, 5.735], [4.311, 7.86, 9.127], [8.575, 2.296, 9.898], [3.378, 4.803, 9.275], [2.874, 6.081, 11.579], [2.963, 7.04, 12.871], [9.815, 4.629, 11.068], [0.717, 6.716, 9.738], [7.012, 6.582, 7.652], [9.864, 6.144, 10.484], [3.934, 6.487, 6.274], [2.859, 8.31, 9.678], [9.583, 1.3, 7.601], [5.411, 6.386, 5.579], [4.66, 1.943, 6.554], [0.157, 7.94, 5.332], [6.974, 6.236, 6.051], [0.459, 9.337, 9.594], [3.115, 1.575, 9.885], [10.479, 3.194, 13.752], [1.915, 0.639, 7.79], [9.534, 1.0, 5.997], [1.792, 3.168, 7.919], [2.84, 7.321, 5.414], [8.152, 7.243, 8.612], [7.395, 0.229, 8.216], [2.162, 9.77, 5.529], [4.149, 7.168, 7.715], [7.429, 4.682, 5.733], [3.195, 5.057, 6.499], [1.643, 8.293, 5.912], [7.439, 3.556, 11.894], [4.938, 6.779, 10.127], [9.048, 9.944, 5.73], [7.467, 2.858, 7.646], [9.327, 7.39, 11.45], [5.05, 4.745, 11.618], [8.901, 3.232, 11.239], [4.41, 3.12, 7.643], [1.981, 0.748, 6.144], [4.357, 1.191, 10.857], [0.581, 1.469, 9.856], [5.331, 9.07, 8.983], [4.505, 2.35, 11.902], [7.337, 3.072, 6.038], [9.196, 7.953, 7.584], [1.437, 8.235, 7.508], [1.08, 9.545, 13.221], [5.699, 7.724, 17.66], [0.21, 8.399, 19.584], [1.992, 0.064, 23.004], [0.239, 6.463, 23.428], [3.596, 5.083, 16.514], [1.995, 9.311, 21.42], [7.048, 0.1, 19.582], [5.493, 9.318, 21.416], [8.991, 0.066, 23.002], [5.492, 6.792, 21.617], [8.773, 9.354, 19.344], [5.492, 0.068, 23.0], [2.058, 0.635, 19.292], [7.187, 8.096, 19.722], [5.492, 1.542, 21.61], [6.635, 0.572, 15.285], [7.243, 7.905, 21.9], [7.243, 4.023, 23.373], [5.492, 5.318, 23.005], [0.244, 2.651, 21.902], [3.743, 4.022, 23.377], [9.053, 5.342, 17.606], [8.03, 4.318, 15.891], [7.34, 1.526, 18.144], [6.241, 1.755, 13.699], [6.144, 4.749, 17.312], [1.974, 7.578, 17.824], [4.893, 10.072, 14.648], [0.242, 4.021, 23.373], [8.993, 6.786, 21.607], [9.212, 0.431, 18.227], [7.245, 6.465, 23.427], [5.184, 2.49, 18.112], [7.243, 2.655, 21.899], [1.992, 6.784, 21.614], [3.858, 8.343, 19.818], [3.741, 7.903, 21.904], [9.127, 4.09, 19.249], [7.242, 9.273, 23.375], [0.241, 9.27, 23.371], [3.551, 2.706, 19.831], [1.992, 1.534, 21.612], [6.883, 2.436, 16.208], [7.375, 2.893, 19.683], [3.74, 6.464, 23.432], [5.487, 4.242, 19.261], [8.993, 1.537, 21.612], [0.418, 5.487, 19.298], [0.22, 2.989, 19.802], [2.031, 4.203, 19.376], [3.742, 2.654, 21.902], [4.945, 3.548, 15.955], [6.336, -0.036, 17.221], [2.191, 9.169, 19.196], [1.992, 5.314, 23.005], [5.492, 4.069, 21.418], [3.741, 1.214, 23.428], [3.743, 9.272, 23.377], [10.26, 1.274, 16.581], [7.241, 1.215, 23.426], [8.99, 9.314, 21.417], [3.796, 10.07, 17.896], [5.556, 9.249, 18.968], [8.993, 4.064, 21.416], [0.242, 1.212, 23.431], [3.755, 5.198, 19.264], [0.024, 6.848, 17.913], [2.033, 2.949, 17.717], [8.992, 5.317, 22.999], [1.528, 0.203, 16.751], [0.243, 7.9, 21.899], [1.994, 4.063, 21.421], [0.278, 2.084, 14.911], [7.544, 6.334, 15.952], [3.218, 8.338, 15.694], [7.292, 9.572, 14.094], [5.792, 3.423, 12.865], [2.689, 4.393, 13.829], [0.813, 6.124, 16.173], [10.158, 9.344, 13.891], [4.456, 10.285, 11.775], [9.324, 4.119, 14.482], [4.446, 7.762, 13.016], [5.535, 9.28, 12.947], [6.368, 4.288, 14.606], [8.834, 9.82, 14.408], [3.243, 1.607, 18.2], [2.601, 6.575, 16.143], [7.207, 5.46, 19.388], [3.89, 1.573, 16.166], [9.032, 2.845, 17.445], [7.191, 6.622, 17.74], [4.022, 3.688, 14.169], [3.148, -0.255, 15.727], [1.097, -0.039, 11.899], [8.818, 7.963, 17.794], [8.753, 0.391, 15.577]]}, "run_times": ["melt and quench of 2 cells with the learned potential PET-MAD, 64 runs (169 atoms): 3,645 to 6,798 s each on 4 vCPUs (AMD EPYC).", "r²SCAN relaxation, 128 runs (169 atoms): 113 to 1,267 s each on 16 vCPUs (AMD EPYC, Intel Xeon).", "HSE06 single point, 4 runs (169 atoms): 490 to 841 s each on 16 vCPUs (AMD EPYC, Intel Xeon)."]}